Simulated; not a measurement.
{"formula": "Y2Pt3GeSi4", "space_group": "P-4m2", "property": "electric field gradients and quadrupole couplings", "method": {"name": "r²SCAN", "program": "dft", "known_error": "These runs use's own PAW data, which differ from the ground state's."}, "notes": ["The gradients are for atoms at rest. Vzz is the tensor's principal value of largest size. A coupling is the size of eQVzz/h, for the isotope's tabulated quadrupole moment Q (Stone, IAEA, INDC(NDS)-0833, 2021). A site's number counts its element's sites in the structure's order.", "Spin–orbit coupling is left out, which can move the gradients at and beside Pt. In our tests it moved some heavy elements' by next to nothing, and Bi's in Bi₂Se₃ by over half."], "caution": "Some of these results are doubtful; see the notes after them.", "values": {"sites": {"Y": {"Vzz_1e21_V_per_m2": -2.55, "asymmetry": 0.79}, "Pt1": {"Vzz_1e21_V_per_m2": -19.3, "asymmetry": 0.0, "Vzz_axis": "along c"}, "Pt2": {"Vzz_1e21_V_per_m2": 3.63, "asymmetry": 0.59, "Vzz_axis": "at right angles to c"}, "Ge": {"Vzz_1e21_V_per_m2": -14.8, "asymmetry": 0.0, "isotope": "73Ge", "quadrupole_coupling_size_MHz": 70.3, "highest_NQR_line_MHz": 11.7}, "Si1": {"Vzz_1e21_V_per_m2": -2.1, "asymmetry": 0.0}, "Si2": {"Vzz_1e21_V_per_m2": -2.78, "asymmetry": 0.0}, "Si3": {"Vzz_1e21_V_per_m2": 4.05, "asymmetry": 0.28}}}, "structure": {"cell": {"a": 4.226, "c": 9.751}, "sites": [["Y", "2g", 0, 0.5, 0.2537], ["Pt", "1a", 0, 0, 0], ["Pt", "2g", 0, 0.5, 0.6221], ["Ge", "1b", 0.5, 0.5, 0], ["Si", "1c", 0.5, 0.5, 0.5], ["Si", "1d", 0, 0, 0.5], ["Si", "2g", 0, 0.5, 0.8631]], "relaxed_in": "r²SCAN", "starting_structure": "a calculated one from the Alexandria database"}, "ground_state": {"method": "r²SCAN", "program": "dft", "energy_above_hull_meV_per_atom": 49, "magnetic_order": "none"}, "notes_on_the_results": {"notes": ["At Pt2, a coarser mesh of k-points changes the gradient by 8%.", "By Löwdin's projections in the DFT code, Pt1's d orbitals hold 8.99 electrons, and dxy + dx²−y² − (dxz + dyz)/2 − dz² is −0.01, with z along the axis of Vzz; Pt2's d orbitals hold 8.92 electrons, and dxy + dx²−y² − (dxz + dyz)/2 − dz² is +0.03, with z along the axis of Vzz. These counts move charge from anions to cations, so they compare only between sites with like neighbours, and to about 0.03 electron. A positive imbalance makes Vzz more positive, but uneven p orbitals, which aren't counted, often outweigh it.", "The gradient at Pt1 and Pt2 is what is left of large parts that cancel.", "At Y, Ge, Si1, Si2 and Si3, a coarser mesh of k-points may change the gradient by up to a quarter, or by 0.04 × 10²¹ V/m² where it is small.", "We haven't compared a gradient at Pt1 and Pt2 with measurement, so the known error doesn't cover it."]}, "run_times": {"this_property": ["r²SCAN single point with electric field gradients (10 atoms, 2,352 k-points): 2.3 min on 4 vCPUs (Intel Xeon).", "r²SCAN single point with electric field gradients on a coarser k-mesh as a check (10 atoms, 1,152 k-points): 89 s on 4 vCPUs (Intel Xeon).", "r²SCAN single point (10 atoms, 576 k-points): 38 s on 4 vCPUs (AMD EPYC).", "Together these used 18 vCPU-minutes."]}}